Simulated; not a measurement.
{"formula": "CaMnCoGe2", "space_group": "I-4m2", "property": "magnetocrystalline anisotropy and orbital moments", "method": {"name": "r²SCAN with spin–orbit coupling, in the projected form, by second variation, summed by tetrahedra", "program": "dft", "known_error": "On 20 ferromagnetic metals in our tests, given their measured structures and orders, it had the measured easy direction for 16 and the anisotropy constant within a factor of two for 10, but another order can reverse its sign. r²SCAN has no unique form for spins that can tilt. On 60 random magnets with small cells, in the DFT code but with smearing, older PAW data and coarser k-meshes, the spin–orbit part in its multicollinear form, which we trust less, differed from the projected form's by a median of 21%, and had the other sign for 6. In the projected form, second variation came within 10% of self-consistent runs for 56 of the 58 of those that had both."}, "notes": ["In the calculated order, spins are opposed in all of the Co–Mn pairs at 2.87 Å and in none of the Co–Co pairs at 4.06 Å. The real crystal's pattern can be another.", "The anisotropy field is 2K/M, the magnetic hardness is √(K/μ₀M²), and the bound on the energy product is for a coercivity as large as that field.", "The anisotropy is for 0 K, and includes the dipolar energy. We haven't tested the orbital moments against measurements.", "The remaining notes are on the crystal's structure and ground state.", "r²SCAN puts the magnetic metals Cr, Fe and Co too low in energy beside many of their compounds, so one that has been made can seem unstable, most of all where that element is among its competing phases.", "r²SCAN can give a metal moments that are too large, or that the real one lacks, and can choose the wrong order."], "values": {"anisotropy_constant_MJ_per_m3": 0.47, "anisotropy_energy_meV_per_magnetic_atom": 0.13, "easy_axis": "c", "direction_is_clear_of_the_k_point_error": true, "anisotropy_field_T": 3.8, "magnetic_hardness_parameter": 2.47, "bound_on_the_energy_product_kJ_per_m3": 19, "spin_magnetisation_T": 0.31, "orbital_moments_μB": {"spins along c": {"Mn": 0.015, "Co": 0.069}, "spins along a": {"Mn": 0.014, "Co": 0.064}}}, "structure": {"cell": {"a": 4.064, "c": 10.492}, "sites": [["Ca", "2a", 0, 0, 0], ["Mn", "2c", 0, 0.5, 0.25], ["Co", "2d", 0, 0.5, 0.75], ["Ge", "4e", 0, 0, 0.376]], "relaxed_in": "r²SCAN", "starting_structure": "a calculated one from the Alexandria database"}, "ground_state": {"method": "r²SCAN", "program": "dft", "energy_above_hull_meV_per_atom": 48, "magnetic_order": "ferrimagnetic"}, "notes_on_the_results": {"notes": ["Spin–orbit coupling is added to the collinear state by second variation. In r²SCAN the spin moments within atomic spheres are Mn 3.37, Co −1.16, Ge −0.06 μB. The magnetic atoms are taken to be those of Mn and Co.", "The easy axis is c. Spins at right angles to it, along a, cost 0.126 meV per magnetic atom more, so K = 0.47 MJ/m³, to within about 0.01 from the k-points and how they are summed.", "In meV per magnetic atom, the energy along a less that along c is made of +0.115 from spin–orbit coupling in second variation with smearing, −0.001 from removing the smearing and +0.012 from the dipolar fields between the atoms (without a sample's shape). Half the change in each element's spin–orbit energy is Ca +0.000, Mn +0.072, Co +0.066, Ge −0.022. That splits what two elements cause together equally between them, and would add up to the first part if second order were exact.", "Orbital moments are means over a site's atoms, projected on orthogonalised (Löwdin) atomic orbitals, in second variation, and positive where parallel to the atom's spin.", "The dipolar part is summed over the spin density of the run without spin–orbit coupling. It leaves out each atom's field on itself, taking an atom to be all the points that lie nearest to it.", "In its projected form, r²SCAN sees the spin density only along the direction that is being tested, so a tilt of the spins away from that direction has no exchange field.", "The finest k-mesh has 4,096 points. The directions' energies are summed on it by tetrahedra, which have no smearing but converge more slowly with the k-mesh. The density, the spin and orbital moments and the elements' shares have a Gaussian smearing of 0.1 eV. The PAW data and the cutoff, of 561 eV, are the defaults of the DFT code."]}, "run_times": {"this_property": ["r²SCAN single point (5 atoms, 512 k-points, spin-polarised): 15 s on 4 vCPUs (Intel Xeon).", "NumPy and SciPy, dipolar sum over the spin density: 2 s on 4 vCPUs (Intel Xeon).", "r²SCAN single point with force-theorem magnetic anisotropy, continued from the converged state, 2 runs (5 atoms, 512 k-points, spin-polarised): 33 s and 96 s (4,096-point k-mesh for the non-self-consistent bands) on 4 vCPUs (Intel Xeon).", "Together these used 9.7 vCPU-minutes."]}}